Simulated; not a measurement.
{"formula": "AgZn7Ga4", "space_group": "P-3m1", "property": "orbital make-up of the electronic states", "method": {"name": "r²SCAN, with Löwdin's projections of the states", "program": "our DFT code", "known_error": "In our tests on 61 crystals, our DFT code and VASP agreed within 0.05 eV on a centre and 1 point on a share nine times in ten, but another choice of orbitals often changes a share by 10 to 60% of itself, and typically moves a centre by 0.1 eV, or by 0.3 for an early metal's d and 0.7 for a metal's p."}, "notes": ["Our DFT code projects the states on free atoms' orbitals, made orthogonal by Löwdin's method, and our own script averages over energy, so counts and shares are approximate.", "A shell's centre is the mean energy of the middle 80% of its filled states, over all its element's atoms, and its marks are the means around their 10% and 90% points. Its count includes its share of the bonds, so a formally empty shell has one too.", "In our tests against measurement (in arXiv:1505.05245 and arXiv:2007.11150), r²SCAN put the d states of Zn and Cd 1.6 to 3.2 eV too high.", "Energies are from the Fermi level, and states are counted down to −12 eV, or −17 for Zn 3d, Ga 4s and Ga 4p. A shell may have gaps between its marks, so its centre is a mean and needn't be a level. Weight in a distant band can pull a mark far out, and the centre too.", "Densities of states are of both spins, and are converged to about 5%, except beside narrow peaks and in dips. Those at the Fermi level are averaged over about 0.1 eV, so beside a steep edge they take in its tail."], "caution": "Some of these results are doubtful; see the notes after them.", "values": {"filled_shells": {"Ag 4d": {"electrons_per_atom": 9.9, "centre_eV": -5.25, "lower_mark_eV": -6.6, "upper_mark_eV": -4.1}, "Zn 3d": {"electrons_per_atom": 10.0, "centre_eV": -7.83, "lower_mark_eV": -8.3, "upper_mark_eV": -7.3}, "Ga 4s": {"electrons_per_atom": 1.4, "centre_eV": -6.05, "lower_mark_eV": -10.5, "upper_mark_eV": -1.4}, "Ga 4p": {"electrons_per_atom": 2.6, "centre_eV": -4.33, "lower_mark_eV": -9.1, "upper_mark_eV": -0.8}}, "states_at_the_fermi_level_per_eV_per_atom": 0.28, "mean_states_per_eV_per_atom_in_ranges_from_the_fermi_level": {"−1.5 to 0 eV": 0.29, "−0.3 to 0 eV": 0.28, "0 to 0.3 eV": 0.26, "0 to 1.5 eV": 0.29}, "shares_at_the_fermi_level_percent": {"Ga 4p": 35, "Ga 4s": 11, "Zn 3d": 2, "Ag 4d": 1, "the rest": 51}, "states_at_the_fermi_level_per_eV_per_atom_of_its_element": {"Ag 4d": 0.042, "Zn 3d": 0.009, "Ga 4s": 0.092, "Ga 4p": 0.3}}, "structure": {"cell": {"a": 2.946, "c": 25.066}, "sites": [["Ag", "1a", 0, 0, 0], ["Zn", "1b", 0, 0, 0.5], ["Zn", "2c", 0, 0, 0.2545], ["Zn", "2d", "1/3", "2/3", 0.0853], ["Zn", "2d", "1/3", "2/3", 0.3343], ["Ga", "2d", "1/3", "2/3", 0.5825], ["Ga", "2d", "1/3", "2/3", 0.83]], "relaxed_in": "r²SCAN", "starting_structure": "a calculated one from the Alexandria database"}, "ground_state": {"method": "r²SCAN", "program": "our DFT code", "energy_above_hull_meV_per_atom": 75, "magnetic_order": "none"}, "notes_on_the_results": {"notes": ["Within 1.5 eV of the Fermi level the density of states, per eV and atom and averaged over about 0.1 eV, is highest (0.36) at +1.20 eV. Within 1.5 eV of the Fermi level it is lowest (0.25) at +0.50 eV.", "The rest of the states lies in shells that aren't named, such as most elements' outer s, or in no orbital, as between the atoms. At the Fermi level it is so large that the named shells are a poor description. Most metals' empty p shells aren't projected on, so their neighbours' counts and shares take in part of that weight."]}, "run_times": {"this_property": ["Our DFT code, r²SCAN single point with density of states (12 atoms, 588 k-points, 2,028-point k-mesh for the density of states): 27 s on 16 vCPUs (AMD EPYC)."]}}